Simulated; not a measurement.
{"formula": "Ba8In2Ga", "space_group": "C2/m", "property": "magnetic ordering temperature, exchange couplings and magnons", "method": {"name": "r²SCAN linear response, with a classical Monte Carlo", "program": "The DFT code and UppASD 6.0.2"}, "notes": ["The spins are turned slightly, with all the electrons free to relax, and the energy is mapped on E = −Σ J e·e over pairs of unit vectors, so a positive J favours parallel spins.", "The Curie–Weiss temperature is much rougher than an ordering temperature, and can have the wrong sign where couplings compete.", "A coupling's neighbours are the number of such pairs that an atom of its first site has, on average.", "An element's sites are numbered as they come in the structure."], "caution": "Some of these results are doubtful; see the notes after them.", "structure": {"cell": {"a": 21.217, "b": 6.051, "c": 8.301, "beta": 108.82}, "sites": [["Ba", "4i", 0.0975, 0, 0.4294], ["Ba", "4i", 0.1607, 0, 0.952], ["Ba", "4i", 0.2942, 0, 0.7035], ["Ba", "4i", 0.4735, 0, 0.2051], ["In", "4i", 0.3173, 0, 0.3014], ["Ga", "2a", 0, 0, 0]], "relaxed_in": "r²SCAN", "starting_structure": "a calculated one from the Alexandria database"}, "values": {"curie_temperature_K": 146, "mean_field_temperature_K": 197, "curie_weiss_temperature_K": 197, "model_keeps_the_order": true, "magnon_bandwidth_meV": null, "mean_spins_by_hirshfeld_partitioning_μB": {"Ga": 0.31}, "chief_couplings": [{"pair": "Ga–Ga", "distance_Å": 6.05, "neighbours": 2, "J_meV": 13.1}, {"pair": "Ga–Ga", "distance_Å": 8.3, "neighbours": 2, "J_meV": 3.6}, {"pair": "Ga–Ga", "distance_Å": 10.27, "neighbours": 4, "J_meV": 1.5}, {"pair": "Ga–Ga", "distance_Å": 11.03, "neighbours": 4, "J_meV": 1.1}, {"pair": "Ga–Ga", "distance_Å": 11.57, "neighbours": 4, "J_meV": 0.35}, {"pair": "Ga–Ga", "distance_Å": 12.1, "neighbours": 2, "J_meV": 0.7}, {"pair": "Ga–Ga", "distance_Å": 13.96, "neighbours": 4, "J_meV": 0.6}]}, "ground_state": {"method": "r²SCAN", "program": "dft", "energy_above_hull_meV_per_atom": null, "magnetic_order": "ferromagnetic"}, "notes_on_the_results": {"notes": ["No d or f shell in it has a moment of over 0.25 μB, so the model takes the atoms with the largest moments for its spins. Such moments needn't act as rigid spins, so its temperatures may be far off.", "In this calculation it is a metal. The moments on Ba1 (0.28 μB), Ba2 (0.10 μB), Ba3 (0.18 μB) and Ba4 (0.23 μB) count as induced, and not as spins. Induced moments are by Hirshfeld's partitioning. The spins of Ga are given the atoms' own moments, by Hirshfeld's partitioning, since the DFT code's figure for the moment that turns with each is much smaller, or of the other sign. The magnons depend on that choice, and are rough.", "All of one atom's couplings add up to: Ga +51.0 meV. The model fades them out between 12 and 24 Å, and each sum is of the faded ones, though the chief couplings are given whole.", "In the model this order is stable against every small turn, so no spiral, canting or other order lies lower.", "Moments this small change their size as they turn, which the model leaves out, so the temperatures may be wrong by a factor of two or more.", "Magnons, by UppASD's linear spin-wave theory without anisotropy: the stiffness D of ħω = Dq² is 1200 meV Å², the geometric mean of three principal values that run from 830 to 1700. That is an exchange stiffness A of 1.0 pJ/m. The stiffness is for the crystal's own net moment, which is 3.51 times the sum of the model's spins. With the two so far apart, neither stiffness is given as a value. Their bandwidth isn't given, since the model's spins hold under half of the crystal's moment. The higher magnons would be broadened by the electrons' spin flips. The model holds these small moments at a fixed size, so its magnons may be far off.", "The response is on a k-mesh of 225 points, with a smearing of 0.1 eV.", "A metal's distant couplings converge slowly. In our test on 142 metals of up to 16 atoms, by the force theorem, a k-mesh 1.5 times as fine, with the couplings faded out by 36 Å, changed the mean-field temperature by a median 1%. It changed those stiffnesses and magnon speeds that we would give as values by a median 3%, and one in ten by over 14%, and it reversed the order's stability against small turns in 9 of the metals.", "The remaining notes are on the crystal's structure and ground state.", "The energy above the hull isn't given, since it didn't pass our checks.", "DFT often gives a metal weak moments that the real one lacks, so this one's may not be real."]}, "run_times": {"this_property": ["r²SCAN single point (11 atoms, 36 k-points, spin-polarised, light settings): 28 s on 4 vCPUs (AMD EPYC).", "r²SCAN single point with exchange couplings (11 atoms, 225 k-points, spin-polarised): 28 min on 16 vCPUs (Intel Xeon).", "UppASD, classical Heisenberg Monte Carlo temperature scan with the model's ground state and spin waves (1 spin and 58 couplings per cell, supercells of some thousands of spins): 3.0 min on 2 vCPUs (Intel Xeon).", "Together these used 7.5 vCPU-hours."]}}